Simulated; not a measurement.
{"formula": "Gd3BiO4Cl4", "space_group": "Amm2", "property": "relaxed structure and formation energy", "method": {"name": "r²SCAN", "program": "dft", "known_error": "On oxides and halides in our tests, it missed measured formation enthalpies by 0.07 eV per atom and volumes by 1% on average. Its competing phases and elements may have used any of our builds. Put on one zero, their energies agreed within 0.13 meV per atom in nine of ten, but about one magnetic run in fifty ended in another state."}, "notes": ["A learned potential took the relaxation's first steps, and DFT finished it. No distortion of lower symmetry was looked for, except any that an order of spins or orbitals brings, so the crystal may be unstable against one.", "The values with spin–orbit coupling rest on a further run, with no atom moved and the spins started along c. All the others leave it out. In our tests on four compounds of Pb, formation energies lay 0.12 eV per atom below measured enthalpies on average without the coupling, and 0.03 below with it.", "The hull is built from a list of measured and predicted phases of these elements, in the same method. Most of those were relaxed by a learned potential and then loosely by DFT, which in a few left the potential's cell as it was.", "Without spin–orbit coupling, which lowers free atoms of Tl, Pb, Bi and Po, the cohesive energy is too high.", "A label such as Gd1 counts that element's sites, in the structure's order.", "Our list of phases has no other structure of this formula, so none was compared.", "With spin–orbit coupling a gap in r²SCAN is usually too narrow, so it needn't be nearer the real one than the gap without.", "r²SCAN can choose the wrong magnetic order, or give one to a crystal that really has none."], "caution": "Some of these results are doubtful; see the notes after them.", "values": {"formation_energy_eV_per_atom": -2.894, "energy_above_hull_meV_per_atom": 0, "cohesive_energy_eV_per_atom": 5.47, "band_gap_eV": 4.05, "gap_is_direct": false, "least_direct_gap_eV": 4.17, "density_g_per_cm3": 6.85, "volume_Å3_per_atom": 17.91, "magnetic_order": "ferrimagnetic", "kind_of_order_is_decided_in_this_method": false, "net_moment_μB_per_formula_unit": 7.0, "formation_energy_with_spin_orbit_eV_per_atom": -2.855, "band_gap_with_spin_orbit_eV": 3.81, "dimensions_of_bonding": 3, "is_polar": true, "nearest_neighbours_Å": {"Bi–O": 2.24, "Gd–O": 2.27, "Gd–Cl": 3.01}, "neighbours": {"Gd1 and Gd2": "4 O at 2.27 to 2.32 Å and 5 Cl at 3.01 to 3.37 Å [more Cl from 3.69 Å]", "Bi": "4 O (2 at 2.24 and 2 at 2.26 Å) and 4 Cl at 3.23 Å [1 more Cl at 3.43 Å]", "O1": "4 Gd (2 at 2.27 and 2 at 2.30 Å)", "O2": "2 Bi at 2.26 Å and 2 Gd at 2.32 Å", "O3": "1 Bi at 2.24 Å and 3 Gd (2 at 2.29 and 1 at 2.32 Å)", "Cl1": "4 Gd at 3.02 Å", "Cl2": "5 Gd (4 at 3.05 and 1 at 3.37 Å)", "Cl3": "3 Gd (2 at 3.01 and 1 at 3.22 Å) and 2 Bi at 3.23 Å"}, "shortest_distances_of_other_pairs_Å": {"Gd–Bi": 3.64, "Gd–Gd": 3.66, "Bi–Bi": 3.9}, "lowest_mixture_of_other_formulas": [{"formula": "GdOCl", "space_group": "P4/nmm", "share_of_atoms": 0.667, "formation_energy_eV_per_atom": -3.379, "structure_is_from": "the Materials Project"}, {"formula": "GdBi3O4Cl4", "space_group": "Pmm2", "share_of_atoms": 0.333, "formation_energy_eV_per_atom": -1.915, "structure_is_from": "our own calculations"}], "energy_above_that_mixture_meV_per_atom": -3}, "structure": {"cell": {"a": 3.901, "b": 7.824, "c": 14.085}, "sites": [["Gd", "2a", 0, 0, 0], ["Gd", "4e", 0.5, 0.2464, 0.1716], ["Bi", "2a", 0, 0, 0.5052], ["O", "2b", 0.5, 0, 0.0863], ["O", "2b", 0.5, 0, 0.5864], ["O", "4d", 0, 0.247, 0.5859], ["Cl", "2a", 0, 0, 0.2617], ["Cl", "2a", 0, 0, 0.7606], ["Cl", "4e", 0.5, 0.2314, 0.8997]], "relaxed_in": "r²SCAN", "before_relaxation": {"source": "a calculated one, made by putting other elements into a structure from the Materials Project or the Crystallography Open Database and relaxing it with the learned potential PET-OMat", "space_group": "Amm2", "cell": {"a": 3.912, "b": 7.91, "c": 14.25}, "sites": [["Gd", "2a", 0, 0, 0], ["Gd", "4e", 0.5, 0.2466, 0.1691], ["Bi", "2a", 0, 0, 0.5028], ["O", "2b", 0.5, 0, 0.0854], ["O", "2b", 0.5, 0, 0.5847], ["O", "4d", 0, 0.2484, 0.584], ["Cl", "2a", 0, 0, 0.2609], ["Cl", "2a", 0, 0, 0.7571], ["Cl", "4e", 0.5, 0.2298, 0.898]]}}, "notes_on_the_results": {"notes": ["Through its 4 O and 5 Cl, Gd1 shares faces with 2 Gd and 2 Bi, edges with 8 Gd, and corners with 4 Bi. Through its 4 O and 5 Cl, Gd2 shares faces with 4 Gd, edges with 4 Gd and 2 Bi, and corners with 4 Gd and 2 Bi. Through its 4 O and 4 Cl, Bi shares faces with 2 Gd and 2 Bi, edges with 4 Gd, and corners with 8 Gd.", "The formation energy is relative to ferromagnetic hcp Gd, rhombohedral Bi, O₂ molecules and Cl₂ molecules.", "The magnetic order is undecided, since the lowest states are too close to rank with confidence.", "The band gap runs from the top of the valence bands at the zone-boundary point k = (0, 0, 1) in the majority spin to the bottom of the conduction bands at Γ in the other. The least direct gap within one spin lies at the zone-boundary point k = (0, 0, 1). Here k is in the reciprocal axes of the conventional cell.", "Without spin–orbit coupling, a wide gap in r²SCAN of an oxide of Bi is typically within about 10% of the measured edge of absorption."]}, "run_times": {"relaxation_and_ground_state": ["r²SCAN single point, 15 runs (spin-polarised): from 12 s (12 atoms, 32 k-points, light settings) to 43 s (12 atoms, 168 k-points) on 4 vCPUs (Intel Xeon), summing to 5.1 min.", "r²SCAN single point, 3 runs (24 atoms, spin-polarised): from 9 s (24 k-points, light settings) to 25 s (84 k-points) on 16 vCPUs (Intel Xeon), summing to 50 s.", "r²SCAN relaxation (12 atoms, 54 k-points, spin-polarised, 6 steps): 16 s on 16 vCPUs (Intel Xeon).", "r²SCAN single point with band energies, 2 runs (12 atoms, 168 k-points, spin-polarised): 11 s (bands at 8 k-points) and 16 s (bands at 57 k-points) on 16 vCPUs (Intel Xeon).", "r²SCAN single point with band energies (12 atoms, 32 k-points, bands at 12 k-points, spin-polarised): 21 s on 4 vCPUs (Intel Xeon).", "r²SCAN+SOC single point with band energies, 2 runs (12 atoms, 32 k-points): 23 s (bands at 12 k-points) and 34 s (with a search for the band edges over many further k-points) on 16 vCPUs (Intel Xeon).", "Together these used 62 vCPU-minutes."]}}